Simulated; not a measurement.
{"formula": "TiNb2O7", "space_group": "Cm", "property": "elastic stiffness", "method": {"name": "r²SCAN, from the stresses under small strains with the atoms relaxed, at 0 K", "program": "dft", "known_error": "In our tests of r²SCAN on semiconductors and insulators without moments, the bulk modulus was typically 6% from the measured one (167 crystals), and the shear modulus 4%, mostly too high (57)."}, "notes": ["The remaining notes are on the crystal's structure and ground state.", "The gap in r²SCAN is typically 20 to 30% too narrow, by our tests."], "caution": "Some of these results are doubtful; see the notes after them.", "values": {"bulk_modulus_GPa": null, "shear_modulus_GPa": null, "young_modulus_GPa": null, "poisson_ratio": null, "elastically_stable": null, "elastic_constants_GPa": null, "density_g_per_cm3": 4.29}, "measured": ["Measured on TiNb2O7 (monoclinic, C2/m): density 4.34 g/cm³."], "structure": {"cell": {"a": 20.367, "b": 3.803, "c": 11.987, "beta": 120.18}, "sites": [["Ti", "2a", 0, 0, 0], ["Ti", "2a", 0.1025, 0, 0.3494], ["Ti", "2a", 0.5156, 0, 0.6178], ["Nb", "2a", 0.6212, 0, 0.9738], ["Nb", "2a", 0.6968, 0, 0.6156], ["Nb", "2a", 0.7304, 0, 0.3474], ["Nb", "2a", 0.8146, 0, 0.9865], ["Nb", "2a", 0.891, 0, 0.6313], ["Nb", "2a", 0.9228, 0, 0.3564], ["O", "2a", 0.0191, 0, 0.3706], ["O", "2a", 0.0592, 0, 0.1827], ["O", "2a", 0.1006, 0, 0.9844], ["O", "2a", 0.183, 0, 0.5665], ["O", "2a", 0.2128, 0, 0.3654], ["O", "2a", 0.3063, 0, 0.9855], ["O", "2a", 0.407, 0, 0.6091], ["O", "2a", 0.4367, 0, 0.4081], ["O", "2a", 0.5197, 0, 0.9919], ["O", "2a", 0.559, 0, 0.788], ["O", "2a", 0.5995, 0, 0.6016], ["O", "2a", 0.6366, 0, 0.3892], ["O", "2a", 0.6843, 0, 0.175], ["O", "2a", 0.7097, 0, 0.9732], ["O", "2a", 0.7594, 0, 0.7883], ["O", "2a", 0.7855, 0, 0.5713], ["O", "2a", 0.8345, 0, 0.4027], ["O", "2a", 0.8605, 0, 0.184], ["O", "2a", 0.9106, 0, 1.0006], ["O", "2a", 0.9366, 0, 0.802], ["O", "2a", 0.9831, 0, 0.5844]], "relaxed_in": "r²SCAN", "starting_structure": "a calculated one from the Alexandria database"}, "ground_state": {"method": "r²SCAN", "program": "dft", "energy_above_hull_meV_per_atom": 8, "magnetic_order": "none"}, "notes_on_the_results": {"notes": ["Two cells with opposite strains lie on average 0.20 meV per atom lower than they would if their stress were linear in the strain, so the stresses give no reliable elastic constants. That happens where the structure is a shallow saddle at 0 K, so that a small strain of either sign tips its atoms off their places.", "A linear fit to the stresses all the same gives, in GPa, C₁₁ = 308, C₁₂ = 130, C₁₃ = 90.9, C₂₂ = 311, C₂₃ = 97.5, C₃₃ = 322, C₄₄ = 50.6, C₅₅ = 51.5, C₆₆ = 43.7, C₁₅ = 0.8, C₂₅ = 0.3, C₃₅ = 8.7, C₄₆ = −2.3 (atoms relaxed under strains of about 1%, x along a and y in the plane of a and b). Hill's mean of those gives a bulk modulus of 175 GPa and a shear modulus of 65.8 GPa. These numbers may be far off, and don't count as results."]}, "run_times": {"this_property": ["r²SCAN relaxation in a fixed cell for the elastic constants, 9 runs (30 atoms, 48 k-points): from 20 s (3 steps) to 89 s (13 steps) on 16 vCPUs (AMD EPYC), summing to 8.5 min."]}}